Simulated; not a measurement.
{"formula": "La5In2Ga", "space_group": "Pbam", "property": "plasma frequency and Fermi velocity", "method": {"name": "r²SCAN", "program": "The DFT code and BoltzTraP2 26.3.1", "known_error": "In our tests on 28 metals, its plasma frequencies missed the measured ones by 13% in the median and were mostly too high, most of all in the magnets Fe and FeSn, at 1.7 and 2.6 times the measured."}, "notes": ["BoltzTraP2 interpolated the bands from 1300 irreducible k-points. The sums over the Fermi surface are at 300 K, without spin–orbit coupling. The plasma frequency is Drude's, unscreened. All electrons are taken to have one mean free path λ, which isn't calculated. Correlations that make electrons heavier are left out."], "values": {"plasma_frequency_eV": 1.85, "rms_fermi_velocity_1e5_m_per_s": 2.52, "resistivity_times_mean_free_path_1e-16_ohm_m2": 38.7, "lowest_plasma_frequency_eV": 1.47, "highest_plasma_frequency_eV": 2.25, "resistivity_times_mean_free_path_along_best_axis_1e-16_ohm_m2": 27.6, "resistivity_times_mean_free_path_along_worst_axis_1e-16_ohm_m2": 61.5}, "structure": {"cell": {"a": 6.987, "b": 13.547, "c": 5.384}, "sites": [["La", "2a", 0, 0, 0], ["La", "4g", 0.1443, 0.2816, 0], ["La", "4h", 0.1415, 0.5891, 0.5], ["In", "4h", 0.1069, 0.8468, 0.5], ["Ga", "2c", 0, 0.5, 0]], "relaxed_in": "r²SCAN", "starting_structure": "a calculated one from the Alexandria database"}, "ground_state": {"method": "r²SCAN", "program": "dft", "energy_above_hull_meV_per_atom": 13, "magnetic_order": "none"}, "notes_on_the_results": {"notes": ["The plasma frequency is 2.25 eV along c, 1.74 along a and 1.47 along b, with a root mean square of 1.85. On their own k-mesh, these sums have 0.66 states per eV and atom at the Fermi level.", "The resistivity times λ is 27.6 × 10⁻¹⁶ Ω m² along c, 40.0 along a and 61.5 along b, with a harmonic mean of 38.7."]}, "run_times": {"this_property": ["r²SCAN single point with band energies, 9 runs (16 atoms, 80 k-points): from 21 s (bands at 40 k-points) to 2.5 min (bands at 1,300 k-points) on 16 vCPUs (AMD EPYC), summing to 9.8 min.", "BoltzTraP2, band interpolation and Boltzmann transport, 5 runs (16 atoms, 12 bands): from 3 s (504 irreducible k-points) to 11 s (1,300 irreducible k-points) on 4 vCPUs, summing to 26 s.", "Together these used 2.7 vCPU-hours."]}}